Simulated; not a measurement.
{"formula": "Ba2TiO3F", "space_group": "P4/nmm", "property": "band gap", "method": {"name": "HSE06, without phonons or spin–orbit coupling", "program": "dft", "known_error": "In our tests on seven magnetic oxides of Ti or V, HSE06's gap was 0.9 to 2.2 eV wider than the measured one."}, "notes": ["Whether the gap is direct is judged in the zone of the magnetic cell, which is twice as large as the crystal's primitive cell and folds its bands.", "HSE06 can hold up moments and open a false gap in a compound that is really a metal, as many with one d electron or a mixed valence are.", "The remaining notes are on the crystal's structure and ground state.", "r²SCAN+U can choose the wrong magnetic order, or give one to a crystal that really has none.", "A U can give moments to a compound with one d electron that really has none, as it does the metal SrVO₃, and VO₂, whose ions really pair."], "caution": "Some of these results are doubtful; see the notes after them.", "structure": {"origin_choice": 2, "cell": {"a": 4.056, "c": 13.766}, "sites": [["Ba", "2c", 0.25, 0.25, 0.1017], ["Ba", "2c", 0.25, 0.25, 0.3787], ["Ti", "2c", 0.25, 0.25, 0.7638], ["O", "2c", 0.25, 0.25, 0.9083], ["O", "4f", 0.75, 0.25, 0.2544], ["F", "2c", 0.25, 0.25, 0.5798]], "relaxed_in": "r²SCAN+U (U = 1.4 eV on Ti)", "starting_structure": "a calculated one from the Open Quantum Materials Database"}, "values": {"band_gap_eV": 1.7, "gap_type": "direct", "least_direct_gap_eV": 1.7, "sizes_of_the_largest_moments_within_atomic_spheres_μB": {"Ti": 0.66}}, "ground_state": {"method": "r²SCAN+U", "program": "dft", "energy_above_hull_meV_per_atom": 38, "band_gap_eV": 0.87, "magnetic_order": "antiferromagnetic", "kind_of_order_is_decided_in_this_method": false}, "notes_on_the_results": {"notes": ["Those differ slightly, which adds to the error of any difference between the runs, and can by itself fail a check.", "HSE06 was started in more than one way, since it can stay in whichever state of an open shell it begins with.", "The run that is given began from a filling of the orbitals that a search in PBEsol+U had found, with a U on the d or f orbitals in its semilocal first stage alone.", "It ends 1.9 meV per atom below the state that HSE06 reaches from r²SCAN+U's moments alone, on the same structure, though in another build of the DFT code.", "Its orbitals have less symmetry than the structure, which wasn't relaxed in that state.", "A distortion would probably widen the gap, and an edge may lie at only some of the k-points that the structure makes equivalent.", "Another state of the electrons lies only 1.9 meV per atom above this one in HSE06, and has a gap of about 1.6 eV, so the result hangs on a very small difference in energy.", "The remaining notes are on the crystal's structure and ground state.", "The lowest calculated mixture of competing phases rests on the fitted energy of Ti, with which that metal's compounds are usually off by 0.1 eV for each of its atoms, and seldom by over 0.3. Alloys and other metal-rich compounds of Ti are left out in r²SCAN+U, and one of them might lower the mixture.", "The magnetic order is undecided, since the lowest states are too close to rank with confidence.", "The gap depends on the order: in r²SCAN+U and on the same k-points, another state, with a net moment of 1.0 μB per formula unit, has a gap that is 0.63 eV narrower."]}, "run_times": {"this_property": ["HSE06 single point with band energies (28 atoms, 16 k-points, bands at 4 k-points, spin-polarised): 61 s on 16 vCPUs (AMD EPYC).", "PBEsol+U single point (28 atoms, 8 k-points, spin-polarised): 39 s on 4 vCPUs (Intel Xeon).", "PBEsol+U single point (28 atoms, 8 k-points, spin-polarised): 8 s on 16 vCPUs (Intel Xeon).", "PBEsol+U search for the lowest filling of the orbitals (28 atoms, 8 k-points, spin-polarised, light settings): 9.2 min on 4 vCPUs (Intel Xeon).", "HSE06 single point with band energies (28 atoms, 16 k-points, bands at 4 k-points, spin-polarised): 15 min on 16 vCPUs (Intel Xeon).", "Together these used 5.0 vCPU-hours."]}}